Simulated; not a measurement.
{"formula": "Ag2GeS3", "space_group": "Cmc2_1", "property": "surface energy and band edges", "of": {"face": "(1 1 0)", "termination": "GeS2, with Ag at 0.29 Å beneath it as cut"}, "method": {"name": "r²SCAN on a slab, with HSE06 for the band edges that are marked so", "program": "dft", "known_error": "In our tests on ten faces, ionisation energies were on average 0.4 eV off in HSE06 and 0.8 in r²SCAN, and up to 1.1 and 1.7 too low (MgO), and seven faces' affinities 0.3 and 0.4 eV off on average, and up to 0.9 and 1.2; the surface energy is untested."}, "notes": ["The cut breaks 4.5 Ag–S (2.59 Å) and 4.5 Ge–S (2.29 Å) bonds per nm², for the two new faces together.", "The slab is bare and stoichiometric. A learned potential (PET-OMat) chose its cut and starting positions, from which r²SCAN relaxed it, with its middle held. A reconstruction may have been missed.", "The remaining notes are on the crystal's structure and ground state.", "r²SCAN puts Cu's and Ag's filled d levels too high, so such a compound's gap is typically 0.6 to 1.1 eV too narrow, and can close."], "caution": "Some of these results are doubtful; see the notes after them.", "values": {"surface_energy_J_per_m2": 0.32, "ionisation_energy_eV": 5.87, "electron_affinity_eV": 4.93, "ionisation_energy_hse06_eV": 6.34, "electron_affinity_hse06_eV": 4.71, "gap_at_face_eV": 0.94, "tensile_surface_stress_averaged_over_directions_N_per_m": -0.1, "outer_atoms_move_out_from_slab_middle_A": {"Ge": -0.49, "S": {"least": 0.05, "greatest": 0.15}}}, "structure": {"cell": {"a": 11.823, "b": 7.039, "c": 6.45}, "sites": [["Ag", "8b", 0.1553, 0.1472, 0], ["Ge", "4a", 0, 0.3411, 0.4718], ["S", "4a", 0, 0.3587, 0.8354], ["S", "8b", 0.1563, 0.196, 0.389]], "relaxed_in": "r²SCAN", "starting_structure": "a calculated one from the Materials Project", "slab": {"atoms": 36, "thickness_A": 18.1, "surface_cell": {"a": 6.45, "b": 6.88, "gamma": 90.0}}}, "ground_state": {"method": "r²SCAN", "program": "dft", "energy_above_hull_meV_per_atom": 0, "magnetic_order": "none"}, "notes_on_the_results": {"notes": ["Another cut of this face, which the learned potential puts about as low or lower, wasn't calculated to the end or failed a check."]}, "run_times": {"this_property": ["The learned potential PET-OMat, first guess at the structure, which DFT may not use (12 atoms): 11 s on 4 vCPUs (AMD EPYC).", "The learned potential PET-OMat, screening and relaxations of candidate slabs, 3 runs (at most 128 atoms): from 49 s (1 face) to 6.1 min (12 faces) on 16 vCPUs, summing to 8.0 min.", "r²SCAN relaxation in a fixed cell, 7 runs (cell with vacuum): from 63 s (24 atoms, 16 k-points, 5 steps) to 3.4 min (36 atoms, 8 k-points, 6 steps) on 16 vCPUs, summing to 16 min.", "r²SCAN single point, 7 runs: from 24 s (12 atoms, 150 k-points) to 79 s (36 atoms, 6 k-points, cell with vacuum) on 4 vCPUs (AMD EPYC), summing to 5.0 min.", "r²SCAN single point, 6 runs (cell with vacuum): from 21 s (24 atoms, 25 k-points) to 78 s (60 atoms, 15 k-points) on 16 vCPUs, summing to 3.4 min.", "r²SCAN single point with band energies, 3 runs (cell with vacuum): from 71 s (36 atoms, 25 k-points, bands at 16 k-points) to 8.6 min (60 atoms, 15 k-points, bands at 14 k-points) on 16 vCPUs (AMD EPYC), summing to 11 min.", "r²SCAN single point with band energies, 2 runs (12 atoms, bands at 1 k-point): 13 s (64 k-points) and 17 s (105 k-points) on 4 vCPUs (AMD EPYC).", "HSE06 single point with band energies (12 atoms, 64 k-points, bands at 1 k-point): 93 s on 16 vCPUs (AMD EPYC).", "HSE06 single point, 3 runs (cell with vacuum): from 3.5 min (24 atoms, 9 k-points) to 14 min (36 atoms, 6 k-points) on 16 vCPUs, summing to 22 min.", "Together these used 17 vCPU-hours.", "These runs were for 4 cuts of its faces together."]}}